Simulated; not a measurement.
{"formula": "Cs4PdP2S8", "space_group": "P-1", "property": "refractive index and optical absorption", "method": {"name": "r²SCAN+rVV10 by independent particles, moved to HSE06's gap, without excitons, local fields, phonons or spin–orbit coupling", "program": "dft", "known_error": "In our tests on 54 crystals with direct gaps over 1.2 eV, it missed the refractive index measured below the gap by 3% on average, while Abbe numbers were about a quarter too high, and absorption near the edge was often only half the measured."}, "notes": ["The onsets share the error of HSE06's gap. In our tests on nine compounds of Pd, Pt or Ir without moments, none an oxide, fluoride or chloride, HSE06 missed the measured gap by 0.3 eV on average, either way.", "Coordinates of k are in the reciprocal axes of the conventional cell.", "The remaining notes are on the crystal's structure and ground state.", "The gap in r²SCAN+rVV10 is typically 20 to 30% too narrow, by our tests."], "values": {"refractive_index_at_long_wavelengths": 2.04, "electronic_permittivity": 4.15, "refractive_index_at_589_nm": 2.12, "refractive_index_at_589_nm_by_polarisation": {"at 28° from b": 2.03, "at 6° from a": 2.04, "at 35° from c": 2.28}, "birefringence_at_long_wavelengths": 0.201, "birefringence_at_589_nm": 0.254, "abbe_number": 16, "onset_of_direct_absorption_at_1_per_μm_eV": 3.02, "onset_above_band_gap_eV": 0.14, "onset_of_direct_absorption_at_10_per_μm_eV": 3.98, "direct_absorption_at_589_nm_per_μm": 0, "efficiency_of_an_ideal_solar_cell_0.5_μm_thick_by_direct_absorption_percent": 3.3}, "structure": {"cell": {"a": 6.961, "b": 7.201, "c": 9.466, "alpha": 88.55, "beta": 72.32, "gamma": 83.2}, "sites": [["Cs", "2i", 0.2922, 0.7555, 0.4808], ["Cs", "2i", 0.3038, 0.3001, 0.125], ["Pd", "1a", 0, 0, 0], ["P", "2i", 0.1534, 0.2592, 0.7324], ["S", "2i", 0.1409, 0.8013, 0.1521], ["S", "2i", 0.2211, 0.4966, 0.8022], ["S", "2i", 0.2069, 0.253, 0.5116], ["S", "2i", 0.3011, 0.0241, 0.8076]], "relaxed_in": "r²SCAN+rVV10", "starting_structure": "a calculated one from the Open Quantum Materials Database"}, "ground_state": {"method": "r²SCAN+rVV10", "program": "dft", "energy_above_hull_meV_per_atom": 5, "magnetic_order": "none"}, "notes_on_the_results": {"notes": ["Every transition is moved up by 0.93 eV, which makes the least direct gap 3.00 eV, as in HSE06. The band gap in HSE06 is 2.88 eV, and without phonons nothing is absorbed between the two.", "The transition across r²SCAN+rVV10's least direct gap, at the zone-boundary point k = (0.5, 0.5, 0), is forbidden or nearly so: its Kane energy 2|p|²/m is under 0.01 eV. The first transition at that point whose mean Kane energy is 1 eV or more lies 1.23 eV higher.", "The polarisations' onsets lie close together: their spread, from where one reaches 1 per μm to where all do, is 0.06 eV.", "Up to 10 eV, the mean ε₂, smoothed by 0.1 eV, has peaks of 3.5 at 4.2 eV, 4.2 at 5.5 eV, 5.2 at 7.9 eV and 6.2 at 9.0 eV.", "Sunlight (AM1.5G) offers 2.5 mA/cm² above the band gap of 2.88 eV, of which a film 500 nm thick on a mirror, with no reflection at its front, absorbs 1.4 by direct transitions. With only the radiative loss of a perfect absorber with that gap, a film's efficiency would be 3.3%.", "The remaining notes are on the crystal's structure and ground state.", "The crystal lies 5 meV per atom above another structure of this formula, one built by analogy with a form of Cs₄PdP₂Se₈, in space group P2_1/c."]}, "run_times": {"this_property": ["HSE06 single point with band energies (15 atoms, 24 k-points, bands at 7 k-points): 23 s on 32 vCPUs (Intel Xeon).", "r²SCAN+rVV10 single point with independent-particle optics (15 atoms, 45 k-points, 140 bands, k·p interpolation between the k-points): 36 s on 16 vCPUs (Intel Xeon).", "r²SCAN+rVV10 single point with independent-particle optics (15 atoms, 45 k-points, 1 k-point for the optics, 34 empty bands): 30 s on 16 vCPUs (Intel Xeon).", "Together these used 30 vCPU-minutes."]}}